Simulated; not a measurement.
{"material": "amorphous Sb₂₅As₂₃Ge₁₂Se₄₀", "nominal_atomic_percent": {"As": 23.0, "Ge": 12.0, "Sb": 25.0, "Se": 40.0}, "how_its_cells_were_made": "A learned potential (a NEP) cooled 6 melts of about 100 atoms (starting temperature 1200 K) at 0.7 K/ps, under 0.3 GPa, and another, PET-MAD, annealed them. VASP, in r²SCAN+rVV10 without spin, then relaxed each glass's atoms and volume at 0 K. The melts were cooled under a load, which was chosen to bring six trial glasses near their measured densities. So fast a quench leaves more disorder than a real glass has, and the composition may really crystallise or unmix.", "cell": "Number 3 of 6. One cell's values scatter about the glass's.", "atoms_in_the_cell": {"As": 23, "Ge": 12, "Sb": 25, "Se": 40}, "structure": {"method": "A learned potential's quench, last relaxed in r²SCAN+rVV10 by our DFT code.", "cubic_cell_side_angstrom": 14.395, "positions_angstrom": {"As": [[10.26, 8.89, 0.09], [10.59, 11.68, 11.49], [6.4, 0.49, 10.99], [11.84, 12.52, 9.54], [8.48, 13.96, 1.86], [2.79, 11.22, 3.89], [8.96, 6.47, 7.08], [12.15, 7.45, 13.8], [9.57, 8.47, 10.51], [12.95, 8.68, 11.79], [11.75, 4.97, 9.63], [11.92, 0.87, 11.97], [12.68, 12.63, 0.29], [10.07, 7.85, 2.34], [8.7, 13.33, 10.9], [9.94, 5.52, 1.59], [10.28, 11.9, 7.73], [13.71, 8.42, 1.05], [13.25, 2.39, 7.67], [10.84, 13.44, 13.23], [8.78, 11.79, 0.74], [6.69, 5.57, 6.82], [9.38, 4.67, 3.9]], "Ge": [[6.95, 4.77, 4.53], [7.38, 10.44, 2.25], [11.77, 7.42, 10.05], [2.22, 7.35, 4.99], [2.16, 12.5, 9.8], [2.27, 1.79, 10.07], [11.67, 3.52, 6.08], [5.99, 7.71, 9.45], [11.07, 10.97, 1.24], [5.03, 0.13, 8.94], [12.55, 1.84, 4.53], [10.06, 9.55, 8.31]], "Sb": [[4.12, 3.28, 3.35], [8.3, 6.34, 9.69], [1.0, 6.35, 1.09], [14.27, 4.72, 8.52], [2.27, 8.64, 9.85], [6.29, 3.11, 11.55], [10.56, 0.5, 9.7], [3.9, 9.79, 11.93], [7.78, 12.2, 8.67], [6.04, 13.75, 3.05], [8.98, 1.08, 5.1], [5.3, 7.79, 6.78], [1.17, 9.86, 14.08], [3.99, 8.82, 3.52], [5.39, 6.88, 13.11], [0.91, 7.57, 12.19], [10.37, 2.87, 12.85], [6.45, 13.07, 13.04], [13.51, 12.44, 3.72], [1.81, 10.73, 6.4], [12.87, 7.04, 3.94], [6.43, 3.55, 0.04], [0.77, 0.68, 13.03], [4.5, 12.69, 0.87], [0.77, 2.07, 1.94]], "Se": [[12.19, 5.84, 6.19], [7.7, 8.09, 2.65], [5.43, 10.24, 0.88], [9.31, 2.49, 2.91], [12.64, 1.54, 2.22], [3.28, 12.3, 11.91], [0.75, 10.6, 2.84], [6.79, 11.53, 4.26], [12.29, 8.74, 8.09], [0.62, 10.73, 9.61], [7.82, 0.63, 14.22], [5.47, 5.47, 2.79], [3.87, 12.53, 8.16], [1.45, 14.15, 1.0], [4.39, 6.37, 10.62], [12.14, 4.61, 11.95], [6.22, 9.74, 10.73], [11.36, 14.38, 5.45], [3.85, 2.14, 8.34], [4.15, 4.75, 13.9], [11.49, 10.77, 3.6], [3.35, 6.03, 6.61], [3.22, 1.28, 12.19], [0.28, 3.06, 14.02], [4.6, 1.8, 1.32], [0.85, 5.7, 3.75], [0.24, 1.97, 5.71], [1.0, 3.68, 10.66], [8.83, 2.95, 10.8], [7.7, 5.87, 13.19], [8.61, 8.8, 6.56], [3.09, 7.88, 1.25], [0.48, 8.48, 6.12], [12.26, 5.12, 2.22], [14.14, 12.23, 6.25], [6.9, 14.37, 7.45], [13.8, 11.49, 12.93], [0.74, 0.01, 9.57], [9.39, 3.06, 6.76], [6.04, 2.58, 5.0]]}}, "density": {"method": "The volume that VASP's r²SCAN+rVV10 gave after the learned potential's quench.", "known_error": "It was about 4% under the measured density in 32 chalcogenide glasses and films.", "g_per_cm3": 4.9}, "thermal_conductivity": {"method": "Calculated by the harmonic theory of Allen and Feldman, in r²SCAN+rVV10 without spin, by our plane-wave PAW DFT code. That relaxed the cell's atoms again at its volume, to 0.003 eV/Å, and found its force constants by perturbation theory, at 300 eV and Γ. They were interpolated to 4×4×4 wavevectors, with the long-ranged forces of the Born charges. A mode's diffusivity sums its couplings to the others by the heat flux, and we gave that sum's delta function a Gaussian's standard deviation of 0.38 meV, which is four spacings of the lower half of the modes. The modes have Bose–Einstein statistics, and the structure is frozen at every temperature. Anharmonicity, the long free paths of sound waves, any electrons' heat and a film's interfaces are left out.", "known_error": "It usually reads low, and it failed its check on changes. For about 35 chalcogenide glasses and films at room temperature, it gave a median of about 0.75 of the measured value, and 0.6 to 1.15 for eight in ten. Most bulk selenides read about 0.7, as did Ge₂Sb₂Te₅, the best-measured film, while one laboratory's films and two Te-rich glasses mostly read high. It followed the changes among bulk Ge–Ga–Se glasses, but among like tellurides it did worse than assuming none. Other temperatures are unchecked, and many such glasses soften or crystallise below 600 K.", "at_300_k_w_per_m_k": 0.131, "along_x_y_and_z_at_300_k_w_per_m_k": [0.14, 0.133, 0.119], "by_temperature_w_per_m_k": {"100 K": 0.12, "150 K": 0.126, "200 K": 0.129, "250 K": 0.13, "300 K": 0.131, "400 K": 0.132, "500 K": 0.132, "600 K": 0.132}}, "dielectric_response": {"method": "Perturbation theory in r²SCAN+rVV10 by our DFT code, on one shifted k-point, with the ions' part from the harmonic modes at Γ. One soft mode can dominate that part in a cell.", "known_error": "These weren't checked against measurements, and defect levels in a quenched cell's gap can inflate them. In 99 chalcogenide cells the electronic constant was a median 6% above that of a method in VASP, and the static one 9%. In this cell, the program warned that the k-points may be too few for this response.", "electronic_dielectric_constant": 10.8, "static_dielectric_constant": 15.7, "mean_born_charges_e": {"As": -0.15, "Ge": 2.16, "Sb": 1.89, "Se": -1.74}}, "run_times": ["r²SCAN+rVV10 relaxation, perturbation theory with a field and Allen–Feldman sums in our DFT code (100 atoms): 1,190 s on 16 vCPUs (AMD EPYC)."]}